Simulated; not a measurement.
{"formula": "CaFeRuAs2", "space_group": "I-4m2", "property": "band gap", "method": {"name": "HSE06, without phonons or spin–orbit coupling", "program": "dft", "known_error": "In our tests HSE06 closed several narrow gaps, of up to 0.3 eV, and an optical one of 0.75 eV. A zero can also be false where the real crystal has a lower symmetry."}, "notes": ["The run keeps the crystal's symmetry, so it could miss a gap that needs orbitals or charges to order.", "The remaining notes are on the crystal's structure and ground state.", "r²SCAN puts the magnetic metals Cr, Fe and Co too low in energy beside many of their compounds, so one that has been made can seem unstable, most of all where that element is among its competing phases.", "r²SCAN can give a metal moments that are too large, or that the real one lacks, and can choose the wrong order."], "caution": "The crystal's structure or ground state is in some doubt; see the notes after the results.", "values": {"band_gap_eV": 0.0}, "structure": {"cell": {"a": 3.952, "c": 11.835}, "sites": [["Ca", "2a", 0, 0, 0], ["Fe", "2c", 0, 0.5, 0.25], ["Ru", "2d", 0, 0.5, 0.75], ["As", "4e", 0, 0, 0.3685]], "relaxed_in": "r²SCAN", "starting_structure": "a calculated one from the Open Quantum Materials Database"}, "ground_state": {"method": "r²SCAN", "program": "dft", "energy_above_hull_meV_per_atom": 87, "band_gap_eV": 0.0, "magnetic_order": "antiferromagnetic"}, "notes_on_the_results": {"notes": ["The valence and conduction bands overlap, by at least 0.40 eV.", "The remaining notes are on the crystal's structure and ground state.", "In its magnetic order, a distortion strains the crystal by up to 0.3%, which is averaged out in the structure that is given."]}, "run_times": {"this_property": ["HSE06 single point with band energies (10 atoms, 90 k-points, bands at 12 k-points, spin-polarised): 73 s on 16 vCPUs (AMD EPYC).", "HSE06 single point (10 atoms, 90 k-points, spin-polarised): 54 s on 16 vCPUs (AMD EPYC).", "Together these used 34 vCPU-minutes."]}}